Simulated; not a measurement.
{"series": "The slip by 1/6[1 1 -2] on (1 1 1) in fcc Co, by normal strain", "what_changes": "the normal strain", "about": "These values are gathered from the members' own records, and the series may have further members that aren't given here. A pair of members is compared in the methods that have both. The methods disagree on it if two put it in opposite orders, each by more than any stated margin, and it's otherwise too close to tell if one is within that margin. Signs are counted likewise. A percentage is null where the mean size is within the margin. Agreement between methods doesn't show that they're right.", "quantities": [{"quantity": "the highest energy on the straight path, in mJ/m²", "methods_and_checks": [{"for": ["−3% of normal strain", "+3% of normal strain"], "about": "The strain lies along the normal, with the plane's lattice held. The energy of slip hasn't been checked against measurements. The effect of strain or of carriers hasn't been checked against measurements."}, {"for": ["none"], "about": "The energy of slip hasn't been checked against measurements."}], "members": [{"member": "−3% of normal strain"}, {"member": "none"}, {"member": "+3% of normal strain"}]}]}